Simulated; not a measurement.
{"formula": "SrPtCuIn5", "space_group": "Imm2", "property": "relaxed structure and formation energy", "method": {"name": "r²SCAN", "program": "dft", "known_error": "On alloys and other crystals with few anions or none in our tests, it missed measured formation enthalpies by 0.05 eV per atom and volumes by 1.5% on average. Its competing phases and elements may have used any of our builds. Put on one zero, their energies agreed within 0.13 meV per atom in nine of ten, but about one magnetic run in fifty ended in another state."}, "notes": ["A learned potential took the relaxation's first steps, and DFT finished it. No distortion of lower symmetry was looked for, except any that an order of spins or orbitals brings, so the crystal may be unstable against one.", "The values with spin–orbit coupling rest on a further run, with no atom moved. All the others leave it out.", "The hull is built from a list of measured and predicted phases of these elements, in the same method. Most of those were relaxed by a learned potential and then loosely by DFT, which in a few left the potential's cell as it was.", "In our tests the cohesive energies of 22 transition metals missed by 0.4 eV per atom on average, and a compound carries its elements' errors in proportion.", "The states at the Fermi level are averaged over about 0.1 eV.", "A label such as In1 counts that element's sites, in the structure's order.", "The formation energy is relative to fcc Sr (ferromagnetic in r²SCAN, unlike the real metal; the moments lower that metal by about 8 meV per Sr atom), fcc Pt, fcc Cu and tetragonal In.", "Our list of phases has no other structure of this formula, so none was compared."], "structure": {"cell": {"a": 4.376, "b": 7.964, "c": 10.677}, "sites": [["Sr", "2a", 0, 0, 0], ["Pt", "2b", 0, 0.5, 0.2462], ["Cu", "2b", 0, 0.5, 0.755], ["In", "2b", 0, 0.5, 0.9973], ["In", "4d", 0, 0.1933, 0.3528], ["In", "4d", 0, 0.1968, 0.6591]], "relaxed_in": "r²SCAN", "before_relaxation": {"source": "a calculated one from the Open Quantum Materials Database", "space_group": "Imm2", "cell": {"a": 4.4, "b": 8.087, "c": 10.743}, "sites": [["Sr", "2a", 0, 0, 0], ["Pt", "2b", 0, 0.5, 0.2476], ["Cu", "2b", 0, 0.5, 0.7523], ["In", "2b", 0, 0.5, 0.9968], ["In", "4d", 0, 0.1942, 0.3537], ["In", "4d", 0, 0.1968, 0.6582]]}}, "values": {"formation_energy_eV_per_atom": -0.444, "energy_above_hull_meV_per_atom": 36, "cohesive_energy_eV_per_atom": 3.36, "band_gap_eV": 0.0, "states_at_fermi_level_per_eV_per_atom": 0.3, "unenhanced_sommerfeld_coefficient_mJ_per_K2_per_mol_of_atoms": 0.7, "density_g_per_cm3": 8.22, "volume_Å3_per_atom": 23.25, "magnetic_order": "none", "formation_energy_with_spin_orbit_eV_per_atom": -0.439, "band_gap_with_spin_orbit_eV": 0.0, "states_at_fermi_level_with_spin_orbit_per_eV_per_atom": 0.3, "dimensions_of_bonding": 3, "is_polar": true, "nearest_neighbours_Å": {"Cu–In": 2.59, "Pt–In": 2.66, "Sr–Pt": 3.48}, "neighbours": {"Sr": "2 Pt at 3.48 Å, 2 Cu at 3.49 Å and 14 In at 3.64 to 4.07 Å", "Pt": "7 In (1 at 2.66, 2 at 2.70 and 4 at 2.85 Å) and 2 Sr at 3.48 Å", "Cu": "7 In (1 at 2.59, 2 at 2.62 and 4 at 2.87 Å) and 2 Sr at 3.49 Å", "In1": "1 Cu at 2.59 Å, 1 Pt at 2.66 Å (Cu–In–Pt 180°), 8 In (4 at 3.09 and 4 at 3.20 Å) and 2 Sr at 3.98 Å", "In2": "1 Pt at 2.70 Å, 2 Cu at 2.87 Å, 6 In at 3.08 to 3.27 Å and 2 Sr at 3.64 Å", "In3": "1 Cu at 2.62 Å, 2 Pt at 2.85 Å, 6 In at 3.13 to 3.27 Å and 3 Sr (2 at 3.67 and 1 at 3.96 Å)"}, "lowest_mixture_of_other_formulas": [{"formula": "SrPtIn4", "space_group": "Cmcm", "share_of_atoms": 0.675, "formation_energy_eV_per_atom": -0.616, "structure_is_from": "the Materials Project"}, {"formula": "SrCu7In6", "space_group": "Cmcm", "share_of_atoms": 0.175, "formation_energy_eV_per_atom": -0.191, "structure_is_from": "the Materials Project"}, {"formula": "CuIn2", "space_group": "Fm-3m", "share_of_atoms": 0.075, "formation_energy_eV_per_atom": -0.078, "structure_is_by_analogy": true}, {"formula": "PtCuIn4", "space_group": "P4/mmm", "share_of_atoms": 0.075, "formation_energy_eV_per_atom": -0.343, "structure_is_from": "Alexandria"}], "energy_above_that_mixture_meV_per_atom": 36}, "notes_on_the_results": {"notes": ["No moments survive from a start with parallel spins."]}, "run_times": {"relaxation_and_ground_state": ["The learned potential PET-MAD, first guess at the structure, which DFT may not use (8 atoms): 12 s on 4 vCPUs (AMD EPYC).", "r²SCAN single point, 4 runs (8 atoms): from 12 s (192 k-points, light settings) to 34 s (540 k-points) on 4 vCPUs (AMD EPYC), summing to 86 s.", "r²SCAN relaxation (8 atoms, 288 k-points, 5 steps): 16 s on 16 vCPUs (AMD EPYC).", "r²SCAN single point with band energies (8 atoms, 288 k-points, bands at 193 k-points): 18 s on 16 vCPUs (AMD EPYC).", "r²SCAN single point with density of states (8 atoms, 135 k-points, 1,080-point k-mesh for the density of states): 16 s on 16 vCPUs (AMD EPYC).", "r²SCAN+SOC single point with density of states (8 atoms, 135 k-points, 1,080-point k-mesh for the density of states): 32 s on 16 vCPUs (AMD EPYC).", "Together these used 28 vCPU-minutes."]}}